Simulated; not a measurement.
{"material": "amorphous Hf₀.₉Lu₀.₁O₁.₉₅ on monolayer MoTe₂", "family": "amorphous insulators on monolayer channels", "design": {"channel": "MoTe2", "host": "Hf", "guest": "Lu", "share": 0.1, "nitrogen": 0}, "what": "one cell of amorphous Hf₀.₉Lu₀.₁O₁.₉₅", "formula": "Hf32Lu4O70", "method": "Quenched from the melt with the learned potential PET-MAD, which also gave the vibrations, and relaxed with its cell in r²SCAN (our DFT code). The gap with vibrations is from one snapshot, so its difference from the gap at rest is noisy. A gap is at Γ. It passes over one filled level for every 20 anions, and up to as many empty ones that are spread over fewer than ten atoms. The optical permittivity is from r²SCAN in VASP.", "check_against_measurements": {"summary": "This method failed its check, against 20 barriers for holes by photoemission on MoS₂ and WS₂ of one or more layers. A change of insulator was 1.31 eV off (root mean square), where 0.5 was allowed and predicting no change gives 1.28. The values were 1.0 eV off, and the worst, one each of TiO₂ and ZnO, 2.5 eV. Three changes of channel on silica were 0.95 eV off, against 0.57. Six conduction edges by internal photoemission were from 0.4 eV too low to 1.4 eV too high. These figures are from before hydrogen was tethered to the anions in the melt. The channel's gap, which the barrier for electrons subtracts, is unchecked, as are the density, the permittivity and the bonds.", "properties": {}}, "caveats": ["By our own rule, a cell is partly crystallised if its cations' strongest Bragg peak is over half a perfect crystal's. Glassy ones have 0.15 to 0.4 of it, and some lie between.", "The hybrid's gaps of these glasses can miss those of real films by about 2 eV either way. Silica's is 9.9 eV against a measured 8.9 (Afanas'ev and Stesmans, 2000)."], "quench_ps": 14.4, "partly_crystallised": false, "density_g_cm3": 9.012, "optical_permittivity_zz": 4.048, "gap_ev": {"r2scan": 4.594, "hse06": 5.709, "dielectric_dependent_pbe0": 6.44, "dielectric_dependent_pbe0_with_vibrations": 6.134}, "cations": {"Hf": {"anions_around": 6.469, "median_bond_angstrom": 2.112}, "Lu": {"anions_around": 6.5, "median_bond_angstrom": 2.243}}, "largest_force_left_ev_angstrom": 0.06, "structure_from_learned_potential": {"lattice_angstrom": [[11.159, 0.0, 0.0], [0.0, 11.159, 0.0], [0.0, 0.0, 11.159]], "sites_fractional": [["O", 0.2498, 0.7154, 0.6784], ["O", 0.0272, 0.8127, 0.2074], ["O", 0.0978, 0.0532, 0.6224], ["O", 0.5132, 0.6533, 0.6836], ["O", 0.7999, 0.8124, 0.8595], ["O", 0.6629, 0.3861, 0.9717], ["Hf", 0.3627, 0.5692, 0.7583], ["Hf", 0.3518, 0.7244, 0.5301], ["Hf", 0.8571, 0.5036, 0.895], ["Hf", 0.1066, 0.3835, 0.721], ["Hf", 0.1943, 0.6032, 0.9875], ["Hf", 0.9304, 0.4148, 0.4781], ["Hf", 0.7668, 0.2688, 0.0639], ["O", 0.0235, 0.518, 0.5923], ["O", 0.1572, 0.8096, 0.9142], ["O", 0.32, 0.0289, 0.804], ["Hf", 0.4331, 0.9979, 0.4625], ["O", 0.5222, 0.3406, 0.4269], ["O", 0.5966, 0.611, 0.4438], ["Hf", 0.1369, 0.8902, 0.0821], ["O", 0.2665, 0.0795, 0.4228], ["O", 0.4636, 0.0862, 0.291], ["Lu", 0.5278, 0.5242, 0.0354], ["Hf", 0.9217, 0.6761, 0.5891], ["O", 0.9937, 0.2782, 0.6121], ["O", 0.2717, 0.923, 0.2137], ["O", 0.6784, 0.1925, 0.359], ["O", 0.7184, 0.9276, 0.0767], ["O", 0.742, 0.7535, 0.3009], ["Lu", 0.2746, 0.1158, 0.221], ["Lu", 0.1197, 0.6409, 0.2917], ["Hf", 0.6611, 0.531, 0.6029], ["O", 0.2226, 0.3168, 0.5615], ["Hf", 0.7023, 0.5481, 0.2934], ["O", 0.4807, 0.1911, 0.849], ["O", 0.5824, 0.4282, 0.2082], ["O", 0.8193, 0.127, 0.549], ["O", 0.8922, 0.0438, 0.7603], ["Hf", 0.3771, 0.7786, 0.2385], ["O", 0.7144, 0.485, 0.7769], ["O", 0.8242, 0.4182, 0.3052], ["O", 0.9983, 0.8215, 0.6844], ["O", 0.9133, 0.621, 0.7687], ["Hf", 0.5802, 0.3392, 0.8128], ["O", 0.5909, 0.8909, 0.6251], ["O", 0.2328, 0.7194, 0.1275], ["O", 0.0037, 0.7221, 0.4278], ["Hf", 0.6517, 0.7991, 0.4802], ["O", 0.1188, 0.4974, 0.1322], ["O", 0.8105, 0.9934, 0.271], ["Hf", 0.6303, 0.0126, 0.2298], ["O", 0.8833, 0.2125, 0.1909], ["O", 0.6177, 0.9646, 0.4062], ["Hf", 0.1311, 0.1677, 0.5], ["O", 0.8154, 0.5668, 0.4826], ["O", 0.7655, 0.3656, 0.5606], ["O", 0.3345, 0.5001, 0.0527], ["O", 0.5413, 0.3878, 0.6386], ["O", 0.3795, 0.2536, 0.1064], ["O", 0.0394, 0.4774, 0.3463], ["Hf", 0.9903, 0.3695, 0.2063], ["O", 0.3409, 0.5429, 0.5705], ["O", 0.4557, 0.4563, 0.8603], ["O", 0.1926, 0.5135, 0.818], ["O", 0.7317, 0.6, 0.1228], ["O", 0.8127, 0.1745, 0.9243], ["Hf", 0.6285, 0.7861, 0.7796], ["Hf", 0.5011, 0.0351, 0.7516], ["Hf", 0.9412, 0.9746, 0.5998], ["Hf", 0.9065, 0.8478, 0.3329], ["O", 0.4646, 0.8123, 0.4096], ["O", 0.0007, 0.2539, 0.3888], ["Hf", 0.806, 0.9862, 0.9287], ["Lu", 0.2952, 0.1739, 0.9256], ["O", 0.2916, 0.5042, 0.326], ["Hf", 0.6348, 0.241, 0.5357], ["O", 0.5047, 0.6607, 0.1761], ["Hf", 0.2694, 0.3951, 0.181], ["O", 0.0041, 0.6253, 0.9682], ["O", 0.892, 0.4054, 0.0529], ["O", 0.9683, 0.9152, 0.9851], ["Hf", 0.8569, 0.2157, 0.7256], ["O", 0.3505, 0.9003, 0.597], ["O", 0.4652, 0.862, 0.818], ["Hf", 0.858, 0.1395, 0.3605], ["O", 0.6499, 0.9786, 0.8363], ["O", 0.6283, 0.1715, 0.133], ["O", 0.6786, 0.2099, 0.7188], ["O", 0.1752, 0.2658, 0.823], ["O", 0.4971, 0.1186, 0.5805], ["O", 0.9372, 0.3701, 0.8105], ["O", 0.3402, 0.6833, 0.8919], ["Hf", 0.9762, 0.7704, 0.8618], ["O", 0.1961, 0.0558, 0.0457], ["O", 0.6011, 0.6947, 0.9439], ["O", 0.1392, 0.2676, 0.1842], ["Hf", 0.6467, 0.7597, 0.1036], ["Hf", 0.3523, 0.4018, 0.4621], ["Hf", 0.2935, 0.8479, 0.7897], ["O", 0.5196, 0.8815, 0.1747], ["O", 0.987, 0.0099, 0.416], ["O", 0.2601, 0.7318, 0.3813], ["O", 0.8313, 0.8507, 0.5079], ["O", 0.7301, 0.7011, 0.6404], ["O", 0.3376, 0.2845, 0.3191], ["Hf", 0.5179, 0.265, 0.2559]]}, "structure_after_r2scan": {"lattice_angstrom": [[11.015, 0.163, -0.257], [0.163, 11.328, 0.217], [-0.257, 0.217, 11.134]], "sites_fractional": [["O", 0.2573, 0.7261, 0.67], ["O", 0.0278, 0.8248, 0.2102], ["O", 0.1018, 0.0549, 0.6273], ["O", 0.5106, 0.6497, 0.6848], ["O", 0.8006, 0.8174, 0.8453], ["O", 0.6404, 0.368, 0.9643], ["Hf", 0.3477, 0.5704, 0.7548], ["Hf", 0.3741, 0.728, 0.5353], ["Hf", 0.8649, 0.5057, 0.8854], ["Hf", 0.1094, 0.3872, 0.7207], ["Hf", 0.192, 0.604, 0.9922], ["Hf", 0.9267, 0.4144, 0.4791], ["Hf", 0.7614, 0.2624, 0.0579], ["O", 0.0264, 0.5181, 0.5874], ["O", 0.1583, 0.8034, 0.9156], ["O", 0.3153, 0.017, 0.8149], ["Hf", 0.4406, 0.0034, 0.4592], ["O", 0.5498, 0.3698, 0.41], ["O", 0.5813, 0.6204, 0.4456], ["Hf", 0.1336, 0.8901, 0.0809], ["O", 0.2653, 0.0851, 0.4214], ["O", 0.4631, 0.0795, 0.2817], ["Lu", 0.5185, 0.523, 0.0196], ["Hf", 0.9238, 0.6774, 0.5812], ["O", 0.001, 0.2809, 0.6168], ["O", 0.2712, 0.92, 0.2165], ["O", 0.6717, 0.1898, 0.3625], ["O", 0.718, 0.9149, 0.0703], ["O", 0.7321, 0.8068, 0.2963], ["Lu", 0.2689, 0.1135, 0.2222], ["Lu", 0.1209, 0.6409, 0.2969], ["Hf", 0.6599, 0.5326, 0.6059], ["O", 0.2353, 0.317, 0.5652], ["Hf", 0.6716, 0.5118, 0.3101], ["O", 0.4713, 0.1818, 0.8322], ["O", 0.5776, 0.4137, 0.1835], ["O", 0.8208, 0.1413, 0.5496], ["O", 0.8937, 0.0442, 0.7602], ["Hf", 0.3796, 0.7759, 0.2402], ["O", 0.7107, 0.4896, 0.7814], ["O", 0.8086, 0.3878, 0.3246], ["O", 0.0053, 0.8203, 0.6809], ["O", 0.9217, 0.622, 0.761], ["Hf", 0.5639, 0.3266, 0.8058], ["O", 0.589, 0.8827, 0.6201], ["O", 0.2305, 0.7173, 0.1307], ["O", 0.0059, 0.7256, 0.4256], ["Hf", 0.6587, 0.8033, 0.474], ["O", 0.1162, 0.4985, 0.1342], ["O", 0.8173, 0.0154, 0.2592], ["Hf", 0.6334, 0.9968, 0.2285], ["O", 0.8892, 0.2222, 0.1889], ["O", 0.624, 0.9731, 0.4112], ["Hf", 0.1393, 0.1742, 0.508], ["O", 0.8066, 0.5681, 0.4778], ["O", 0.7686, 0.3724, 0.5749], ["O", 0.3307, 0.4932, 0.0545], ["O", 0.5305, 0.3863, 0.6257], ["O", 0.3698, 0.246, 0.1086], ["O", 0.0152, 0.4895, 0.3397], ["Hf", 0.9848, 0.3778, 0.2061], ["O", 0.3378, 0.5467, 0.5686], ["O", 0.4414, 0.4477, 0.8504], ["O", 0.1827, 0.5217, 0.8181], ["O", 0.7435, 0.6039, 0.1845], ["O", 0.8172, 0.1673, 0.9285], ["Hf", 0.6299, 0.7778, 0.7768], ["Hf", 0.4863, 0.0229, 0.7402], ["Hf", 0.9449, 0.9792, 0.6033], ["Hf", 0.9101, 0.8662, 0.3331], ["O", 0.4661, 0.8261, 0.4073], ["O", 0.0065, 0.2595, 0.3945], ["Hf", 0.7988, 0.9827, 0.9259], ["Lu", 0.2996, 0.1632, 0.9307], ["O", 0.2822, 0.495, 0.3326], ["Hf", 0.6433, 0.2451, 0.5359], ["O", 0.503, 0.6515, 0.1734], ["Hf", 0.2696, 0.3908, 0.1872], ["O", 0.9998, 0.627, 0.9683], ["O", 0.8741, 0.4123, 0.0505], ["O", 0.9676, 0.9102, 0.9783], ["Hf", 0.8644, 0.2182, 0.7298], ["O", 0.3611, 0.9141, 0.6017], ["O", 0.4685, 0.8495, 0.8196], ["Hf", 0.8566, 0.1541, 0.3562], ["O", 0.6431, 0.9812, 0.8258], ["O", 0.6321, 0.1614, 0.1325], ["O", 0.6857, 0.22, 0.7224], ["O", 0.1865, 0.2698, 0.8258], ["O", 0.5047, 0.1252, 0.5742], ["O", 0.9453, 0.3703, 0.8122], ["O", 0.3452, 0.6747, 0.8957], ["Hf", 0.9763, 0.7714, 0.8555], ["O", 0.1871, 0.0559, 0.0465], ["O", 0.6277, 0.6793, 0.9518], ["O", 0.1366, 0.2734, 0.1951], ["Hf", 0.6505, 0.7491, 0.1183], ["Hf", 0.3675, 0.4035, 0.4719], ["Hf", 0.2924, 0.8426, 0.7945], ["O", 0.5174, 0.8734, 0.1684], ["O", 0.9824, 0.0168, 0.4204], ["O", 0.2754, 0.7194, 0.3836], ["O", 0.8375, 0.8531, 0.5088], ["O", 0.7303, 0.6982, 0.6347], ["O", 0.3561, 0.2841, 0.3293], ["Hf", 0.5225, 0.2565, 0.2526]]}, "run_times": ["r²SCAN and HSE06 on the channel in our DFT code, 2 runs (3 to 12 atoms): 17 to 235 s each on 16 vCPUs (AMD EPYC, Intel Xeon).", "melt, quench and vibrations of the glass with PET-MAD, 6 runs (106 atoms): 2,102 to 2,278 s each on 4 vCPUs (AMD EPYC).", "r²SCAN relaxation of the glass in our DFT code, 6 runs (106 atoms): 373 to 878 s each on 16 vCPUs (AMD EPYC, Intel Xeon).", "levels of the glass in our DFT code, once with HSE06 and twice with dielectric-dependent PBE0, 6 runs (106 atoms): 499 to 894 s each on 16 vCPUs (AMD EPYC, Intel Xeon).", "melt and quench of the film with PET-MAD, 16 runs (145 atoms): 1,358 to 2,782 s each on 4 vCPUs (AMD EPYC, Intel Xeon).", "relaxation of the sheet on the film with PET-MAD and D3, 16 runs (181 atoms): 408 to 820 s each on 4 vCPUs (AMD EPYC, Intel Xeon).", "r²SCAN+rVV10 relaxation of the stack in our DFT code, 16 runs (181 atoms): 124 to 483 s each on 16 vCPUs (AMD EPYC, Intel Xeon)."]}